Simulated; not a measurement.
{"formula": "YCuSbO", "space_group": "P4/nmm", "property": "optical response and colour of a metal", "method": {"name": "r²SCAN", "program": "dft", "known_error": "In our tests on 21 metals, its reflectance near 633 nm missed the measured one by 4 percentage points in the median, but by 19 to 28 in copper, TiN and AuAl₂, and in an earlier test by 38 in VN."}, "notes": ["The spectrum is that of independent particles, without local fields or spin–orbit coupling. The free electrons' damping isn't calculated, but taken as 0.1 eV. The transitions between bands are smeared by 0.1 eV, and their lifetimes, which would smooth peaks and dips, are left out.", "A reflectance is a flat surface's at normal incidence, and the colour is that of its mirror reflection in daylight. They and ε are means over polarisations. The film is free-standing and has that mean ε, and the sunlight is AM1.5G. The sphere is far smaller than the wavelength, and a value for a range is a mean over photon energy. The dip is the lowest clear local minimum from 390 to 750 nm, and its place is only rough.", "r²SCAN puts the filled d bands of Cu too high, so any transitions from them begin too low, in a true metal by some tenths of an eV.", "The lowest plasmon is taken as the first energy at which ε₁ rises through zero with an ε₂ under 2, or under 5 if that zero is sharp. The strongest peak of energy loss can lie far higher."], "values": {"unscreened_plasma_energy_of_free_electrons_eV": 4.32, "least_unscreened_plasma_energy_over_polarisations_eV": 0.43, "polarisation_of_plasmon_and_onset": "across c", "lowest_plasmon_eV": 1.96, "interband_onset_eV": null, "width_of_clear_window_above_plasmon_eV": 0.0, "reflectance_percent": {"450 nm": 29, "550 nm": 16, "633 nm": 19, "650 nm": 27}, "permittivity_at_633_nm": {"ε1": 2.1, "ε2": 2.0}, "dip_in_reflectance": {"wavelength_nm": 600, "reflectance_percent": 12}, "interband_ε2": {"0.5 eV": 9.5, "0.75 eV": 8.1, "1 eV": 4.8, "1.25 eV": 4.1, "1.5 eV": 4.2, "2 eV": 1.4, "3 eV": 4.0, "5 eV": 6.7}, "colour_CIELAB": {"L*": 48, "a*": 7, "b*": -21, "C*": 22}, "sunlight_absorbed_by_an_opaque_piece_percent": 54, "daylight_through_a_10_nm_film_percent": 82, "width_of_hyperbolic_range_eV": 1.49, "absorption_of_a_small_sphere_in_water_um2_per_um3": {"400 to 700 nm": 8.5, "700 to 1350 nm": 16}, "mean_interband_ε2_from_800_to_2500_nm": 6.0}, "structure": {"origin_choice": 2, "cell": {"a": 3.863, "c": 9.99}, "sites": [["Y", "2c", 0.25, 0.25, 0.3891], ["Cu", "2a", 0.75, 0.25, 0], ["Sb", "2c", 0.25, 0.25, 0.8223], ["O", "2b", 0.75, 0.25, 0.5]], "relaxed_in": "r²SCAN", "starting_structure": "a guess, made by putting other elements into a structure that a learned potential had relaxed, and scaling its cell"}, "ground_state": {"method": "r²SCAN", "program": "dft", "energy_above_hull_meV_per_atom": 31, "magnetic_order": "none"}, "notes_on_the_results": {"notes": ["The free electrons' plasma energy is 4.32 eV (5.3 across c and 0.4 along c). The plasmon is given for light polarised across c, where the crystal conducts best. With the transitions between bands, the lowest plasmon lies at 1.96 eV, where that polarisation's ε₁ rises through zero and ε₂, with the free electrons' part, is 1.6. By axis, the lowest plasmons are: 1.96 eV across c and none under 8 eV along c.", "Up to 8 eV, the mean ε₂ of the transitions between bands has local peaks of 10 at 0.6 eV and 20 at 3.5 eV. For light polarised across c, the ε₂ of the transitions between bands is already over 1 at 0.3 eV, the lowest energy that is looked at, so no onset is given. But it falls under 1 higher up. Counting only energies below 5 eV, it stays there longest from 2.15 eV, and that stretch ends at 2.37 eV. It is over 1 at the plasmon, so no clear window, in which it would stay under 1, opens there.", "At 633 nm, depending on the polarisation, it reflects 18% across c and 21% along c, a contrast of 3 points.", "Between 0.5 and 5 eV, a small sphere of it in water absorbs with its most prominent peak at 1.73 eV, where its cross-section for each volume is 53 μm² per μm³ and ε is −3.0 + 2.3i for the polarisation that absorbs most. By 5 eV that cross-section has risen further, to 65. The sphere's plasmon needs ε₁ near −3.5 and a small ε₂.", "From 0.3 eV, the lowest energy that is looked at, to 1.79 eV the crystal is hyperbolic: ε₁ is negative for one polarisation and positive for another, and in both larger in size than ε₂. The loss matters least at 0.37 eV, where ε is −169 + 56i across c and 13 + 1.4i along c. Its upper end is set by the negative ε₁, and just beyond it ε is −2.0 + 2.0i across c."]}, "run_times": {"this_property": ["r²SCAN single point with independent-particle optics (8 atoms, 384 k-points, 192-point k-mesh for the optics, 106 bands, k·p interpolation between the k-points): 66 s on 4 vCPUs (AMD EPYC)."]}}